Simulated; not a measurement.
{"material": "amorphous Zr₀.₇Al₀.₃O₁.₈₅ on 4H-SiC", "family": "amorphous insulators on GaN and silicon carbide", "design": {"channel": "4H-SiC", "host": "Zr", "guest": "Al", "share": 0.3, "nitrogen": 0}, "what": "one periodic stack of amorphous Zr₀.₇Al₀.₃O₁.₈₅ and 4H-SiC(0001), with two interfaces", "formula": "Al10Zr24C120H24O75Si120", "method": "Quenched from the melt with the learned potential PET-MAD, and partly relaxed in r²SCAN with the channel's inner planes held. The barriers use this stack's line-up, HSE06 edges for the channel, and dielectric-dependent PBE0 edges for the vibrating glass. The channel is two mirrored halves, whose backs are capped with hydrogen and face each other across a gap.", "check_against_measurements": {"summary": "Barriers for holes were compared with 18 photoemission values from three groups, mostly of simple oxides on GaN. A change of insulator within one group's values was 0.63 eV off, against 1.03 eV for predicting no change, but among the metal oxides alone it was hardly better than predicting no change. Barriers for electrons failed the same check (1.6 eV off, no better than no change), and oxynitrides, the interface's own dipole and the other properties are unchecked.", "properties": {"barrier for holes": {"bar": "missed, with an error in a change of 0.63 eV, where 0.5 was allowed and predicting no change gives 1.03", "least_change_taken_as_resolved": "0.65 eV"}}, "failed": {"barrier for electrons": "an error in a change of 1.63 eV, against a bar of 0.50 and 1.60 for predicting no change"}}, "known_limit": "Against 12 measured cases on GaN and SiC, ten of this method's conduction edges were within about 0.8 eV, as often high as low. MgO's was about 3 eV too low, and that of an oxide of Al and Ti 1.5 eV too high. So a change in the barrier for electrons between insulators was no better than predicting none.", "caveats": ["By our own rule, a cell is partly crystallised if its cations' strongest Bragg peak is over half a perfect crystal's. Glassy ones have 0.15 to 0.4 of it, and some lie between.", "The hybrid's gaps of these glasses can miss those of real films by about 2 eV either way. Silica's is 9.9 eV against a measured 8.9 (Afanas'ev and Stesmans, 2000), and MgO's barriers on GaN are 2.3 eV for holes and 0.1 for electrons, against a measured 1.2 and 2.8 (Supardan and colleagues, 2019)."], "quench_ps": 13.8, "partly_crystallised": false, "strongest_bragg_peak_of_the_cations": 0.483, "barriers_ev": {"electrons": 0.883, "holes": 2.008}, "r2scan_gap_at_one_k_point_ev": 2.882, "largest_force_left_ev_angstrom": 0.138, "structure_from_learned_potential": {"lattice_angstrom": [[9.228, 5.328, 0.0], [-9.228, 5.328, 0.0], [0.0, 0.0, 43.453]], "sites_fractional": [["Si", 0.0017, 0.506, 0.6309], ["Si", 0.1643, 0.8382, 0.6307], ["Si", 0.9961, 0.0066, 0.6332], ["Si", 0.1666, 0.3382, 0.6314], ["Si", 0.3305, 0.6721, 0.6304], ["Si", 0.3341, 0.1712, 0.6307], ["Si", 0.4992, 0.5034, 0.6311], ["Si", 0.6665, 0.8376, 0.6299], ["Si", 0.5003, 0.0062, 0.6292], ["Si", 0.6656, 0.3388, 0.6306], ["Si", 0.8325, 0.6716, 0.6309], ["Si", 0.8338, 0.1746, 0.632], ["C", 0.1656, 0.6714, 0.616], ["C", 0.3316, 0.0034, 0.6161], ["C", 0.1651, 0.1699, 0.6175], ["C", 0.3334, 0.5051, 0.6168], ["C", 0.4988, 0.8362, 0.6161], ["C", 0.5, 0.3384, 0.6161], ["C", 0.6652, 0.6696, 0.6162], ["C", 0.8318, 0.0063, 0.6169], ["C", 0.6683, 0.1734, 0.6163], ["C", 0.8342, 0.5047, 0.6167], ["C", 0.9982, 0.8399, 0.6173], ["C", 0.0003, 0.3382, 0.6168], ["Si", 0.1664, 0.6672, 0.5727], ["Si", 0.3327, 0.0005, 0.5727], ["Si", 0.166, 0.1668, 0.5735], ["Si", 0.3334, 0.5008, 0.573], ["Si", 0.4997, 0.8334, 0.5726], ["Si", 0.5001, 0.3343, 0.5728], ["Si", 0.6662, 0.6669, 0.5728], ["Si", 0.8333, 0.0014, 0.5732], ["Si", 0.6674, 0.1681, 0.5728], ["Si", 0.8335, 0.5007, 0.573], ["Si", 0.9996, 0.8349, 0.5733], ["Si", 0.9999, 0.3339, 0.5731], ["C", 0.1667, 0.5, 0.5584], ["C", 0.3333, 0.8333, 0.5584], ["C", 0.1667, 1.0, 0.5584], ["C", 0.3333, 0.3333, 0.5584], ["C", 0.5, 0.6667, 0.5584], ["C", 0.5, 0.1667, 0.5584], ["C", 0.6667, 0.5, 0.5584], ["C", 0.8333, 0.8333, 0.5584], ["C", 0.6667, 1.0, 0.5584], ["C", 0.8333, 0.3333, 0.5584], ["C", 0.0, 0.6667, 0.5584], ["C", 0.0, 0.1667, 0.5584], ["Si", 0.1667, 0.5, 0.5148], ["Si", 0.3333, 0.8333, 0.5148], ["Si", 0.1667, 1.0, 0.5148], ["Si", 0.3333, 0.3333, 0.5148], ["Si", 0.5, 0.6667, 0.5148], ["Si", 0.5, 0.1667, 0.5148], ["Si", 0.6667, 0.5, 0.5148], ["Si", 0.8333, 0.8333, 0.5148], ["Si", 0.6667, 1.0, 0.5148], ["Si", 0.8333, 0.3333, 0.5148], ["Si", 0.0, 0.6667, 0.5148], ["Si", 0.0, 0.1667, 0.5148], ["C", 0.1667, 0.6667, 0.5003], ["C", 0.3333, 0.0, 0.5003], ["C", 0.1667, 0.1667, 0.5003], ["C", 0.3333, 0.5, 0.5003], ["C", 0.5, 0.8333, 0.5003], ["C", 0.5, 0.3333, 0.5003], ["C", 0.6667, 0.6667, 0.5003], ["C", 0.8333, 0.0, 0.5003], ["C", 0.6667, 0.1667, 0.5003], ["C", 0.8333, 0.5, 0.5003], ["C", 0.0, 0.8333, 0.5003], ["C", 0.0, 0.3333, 0.5003], ["Si", 0.1667, 0.6667, 0.4568], ["Si", 0.3333, 0.0, 0.4568], ["Si", 0.1667, 0.1667, 0.4568], ["Si", 0.3333, 0.5, 0.4568], ["Si", 0.5, 0.8333, 0.4568], ["Si", 0.5, 0.3333, 0.4568], ["Si", 0.6667, 0.6667, 0.4568], ["Si", 0.8333, 0.0, 0.4568], ["Si", 0.6667, 0.1667, 0.4568], ["Si", 0.8333, 0.5, 0.4568], ["Si", 0.0, 0.8333, 0.4568], ["Si", 0.0, 0.3333, 0.4568], ["C", 1.0, 0.5, 0.4425], ["C", 0.1667, 0.8333, 0.4425], ["C", 0.0, 0.0, 0.4425], ["C", 0.1667, 0.3333, 0.4425], ["C", 0.3333, 0.6667, 0.4425], ["C", 0.3333, 0.1667, 0.4425], ["C", 0.5, 0.5, 0.4425], ["C", 0.6667, 0.8333, 0.4425], ["C", 0.5, 1.0, 0.4425], ["C", 0.6667, 0.3333, 0.4425], ["C", 0.8333, 0.6667, 0.4425], ["C", 0.8333, 0.1667, 0.4425], ["Si", 1.0, 0.5, 0.3989], ["Si", 0.1667, 0.8333, 0.3989], ["Si", 0.0, 0.0, 0.3989], ["Si", 0.1667, 0.3333, 0.3989], ["Si", 0.3333, 0.6667, 0.3989], ["Si", 0.3333, 0.1667, 0.3989], ["Si", 0.5, 0.5, 0.3989], ["Si", 0.6667, 0.8333, 0.3989], ["Si", 0.5, 1.0, 0.3989], ["Si", 0.6667, 0.3333, 0.3989], ["Si", 0.8333, 0.6667, 0.3989], ["Si", 0.8333, 0.1667, 0.3989], ["C", 0.1667, 0.6667, 0.3844], ["C", 0.3333, 0.0, 0.3844], ["C", 0.1667, 0.1667, 0.3844], ["C", 0.3333, 0.5, 0.3844], ["C", 0.5, 0.8333, 0.3844], ["C", 0.5, 0.3333, 0.3844], ["C", 0.6667, 0.6667, 0.3844], ["C", 0.8333, 0.0, 0.3844], ["C", 0.6667, 0.1667, 0.3844], ["C", 0.8333, 0.5, 0.3844], ["C", 0.0, 0.8333, 0.3844], ["C", 0.0, 0.3333, 0.3844], ["H", 0.1667, 0.6667, 0.3597], ["H", 0.3333, 0.0, 0.3597], ["H", 0.1667, 0.1667, 0.3597], ["H", 0.3333, 0.5, 0.3597], ["H", 0.5, 0.8333, 0.3597], ["H", 0.5, 0.3333, 0.3597], ["H", 0.6667, 0.6667, 0.3597], ["H", 0.8333, 0.0, 0.3597], ["H", 0.6667, 0.1667, 0.3597], ["H", 0.8333, 0.5, 0.3597], ["H", 0.0, 0.8333, 0.3597], ["H", 0.0, 0.3333, 0.3597], ["Si", 0.0013, 0.4935, 0.9982], ["Si", 0.1722, 0.8355, 0.9993], ["Si", 0.0003, 0.9961, 0.0008], ["Si", 0.1695, 0.3321, 0.9995], ["Si", 0.335, 0.6665, 0.9991], ["Si", 0.3394, 0.1665, 0.0], ["Si", 0.5022, 0.4983, 0.0001], ["Si", 0.6696, 0.8328, 0.0012], ["Si", 0.504, 0.9978, 0.0012], ["Si", 0.6704, 0.334, 1.0], ["Si", 0.8411, 0.6643, 0.9985], ["Si", 0.8378, 0.1639, 0.0003], ["C", 0.1668, 0.6643, 0.0127], ["C", 0.3374, 0.9992, 0.0149], ["C", 0.1694, 0.1653, 0.0135], ["C", 0.3347, 0.4997, 0.014], ["C", 0.5012, 0.83, 0.015], ["C", 0.5038, 0.3335, 0.0148], ["C", 0.6723, 0.6655, 0.0132], ["C", 0.8354, 0.9984, 0.0155], ["C", 0.6708, 0.1663, 0.014], ["C", 0.8383, 0.4987, 0.0141], ["C", 0.0039, 0.8317, 0.0143], ["C", 0.003, 0.3313, 0.0143], ["Si", 0.1663, 0.666, 0.0572], ["Si", 0.3337, 0.9998, 0.058], ["Si", 0.1672, 0.1666, 0.0576], ["Si", 0.3333, 0.5, 0.0577], ["Si", 0.4997, 0.8324, 0.0582], ["Si", 0.5007, 0.3334, 0.0579], ["Si", 0.668, 0.6663, 0.0575], ["Si", 0.8336, 0.9999, 0.0584], ["Si", 0.6675, 0.1668, 0.0578], ["Si", 0.8345, 0.5001, 0.0576], ["Si", 0.0005, 0.8327, 0.0578], ["Si", 0.0005, 0.3333, 0.0578], ["C", 0.1667, 0.5, 0.0723], ["C", 0.3333, 0.8333, 0.0723], ["C", 0.1667, 1.0, 0.0723], ["C", 0.3333, 0.3333, 0.0723], ["C", 0.5, 0.6667, 0.0723], ["C", 0.5, 0.1667, 0.0723], ["C", 0.6667, 0.5, 0.0723], ["C", 0.8333, 0.8333, 0.0723], ["C", 0.6667, 1.0, 0.0723], ["C", 0.8333, 0.3333, 0.0723], ["C", 0.0, 0.6667, 0.0723], ["C", 0.0, 0.1667, 0.0723], ["Si", 0.1667, 0.5, 0.1159], ["Si", 0.3333, 0.8333, 0.1159], ["Si", 0.1667, 1.0, 0.1159], ["Si", 0.3333, 0.3333, 0.1159], ["Si", 0.5, 0.6667, 0.1159], ["Si", 0.5, 0.1667, 0.1159], ["Si", 0.6667, 0.5, 0.1159], ["Si", 0.8333, 0.8333, 0.1159], ["Si", 0.6667, 1.0, 0.1159], ["Si", 0.8333, 0.3333, 0.1159], ["Si", 0.0, 0.6667, 0.1159], ["Si", 0.0, 0.1667, 0.1159], ["C", 0.1667, 0.6667, 0.1304], ["C", 0.3333, 0.0, 0.1304], ["C", 0.1667, 0.1667, 0.1304], ["C", 0.3333, 0.5, 0.1304], ["C", 0.5, 0.8333, 0.1304], ["C", 0.5, 0.3333, 0.1304], ["C", 0.6667, 0.6667, 0.1304], ["C", 0.8333, 0.0, 0.1304], ["C", 0.6667, 0.1667, 0.1304], ["C", 0.8333, 0.5, 0.1304], ["C", 0.0, 0.8333, 0.1304], ["C", 0.0, 0.3333, 0.1304], ["Si", 0.1667, 0.6667, 0.1738], ["Si", 0.3333, 0.0, 0.1738], ["Si", 0.1667, 0.1667, 0.1738], ["Si", 0.3333, 0.5, 0.1738], ["Si", 0.5, 0.8333, 0.1738], ["Si", 0.5, 0.3333, 0.1738], ["Si", 0.6667, 0.6667, 0.1738], ["Si", 0.8333, 0.0, 0.1738], ["Si", 0.6667, 0.1667, 0.1738], ["Si", 0.8333, 0.5, 0.1738], ["Si", 0.0, 0.8333, 0.1738], ["Si", 0.0, 0.3333, 0.1738], ["C", 1.0, 0.5, 0.1882], ["C", 0.1667, 0.8333, 0.1882], ["C", 0.0, 0.0, 0.1882], ["C", 0.1667, 0.3333, 0.1882], ["C", 0.3333, 0.6667, 0.1882], ["C", 0.3333, 0.1667, 0.1882], ["C", 0.5, 0.5, 0.1882], ["C", 0.6667, 0.8333, 0.1882], ["C", 0.5, 1.0, 0.1882], ["C", 0.6667, 0.3333, 0.1882], ["C", 0.8333, 0.6667, 0.1882], ["C", 0.8333, 0.1667, 0.1882], ["Si", 1.0, 0.5, 0.2318], ["Si", 0.1667, 0.8333, 0.2318], ["Si", 0.0, 0.0, 0.2318], ["Si", 0.1667, 0.3333, 0.2318], ["Si", 0.3333, 0.6667, 0.2318], ["Si", 0.3333, 0.1667, 0.2318], ["Si", 0.5, 0.5, 0.2318], ["Si", 0.6667, 0.8333, 0.2318], ["Si", 0.5, 1.0, 0.2318], ["Si", 0.6667, 0.3333, 0.2318], ["Si", 0.8333, 0.6667, 0.2318], ["Si", 0.8333, 0.1667, 0.2318], ["C", 0.1667, 0.6667, 0.2463], ["C", 0.3333, 0.0, 0.2463], ["C", 0.1667, 0.1667, 0.2463], ["C", 0.3333, 0.5, 0.2463], ["C", 0.5, 0.8333, 0.2463], ["C", 0.5, 0.3333, 0.2463], ["C", 0.6667, 0.6667, 0.2463], ["C", 0.8333, 0.0, 0.2463], ["C", 0.6667, 0.1667, 0.2463], ["C", 0.8333, 0.5, 0.2463], ["C", 0.0, 0.8333, 0.2463], ["C", 0.0, 0.3333, 0.2463], ["H", 0.1667, 0.6667, 0.2709], ["H", 0.3333, 0.0, 0.2709], ["H", 0.1667, 0.1667, 0.2709], ["H", 0.3333, 0.5, 0.2709], ["H", 0.5, 0.8333, 0.2709], ["H", 0.5, 0.3333, 0.2709], ["H", 0.6667, 0.6667, 0.2709], ["H", 0.8333, 0.0, 0.2709], ["H", 0.6667, 0.1667, 0.2709], ["H", 0.8333, 0.5, 0.2709], ["H", 0.0, 0.8333, 0.2709], ["H", 0.0, 0.3333, 0.2709], ["O", 0.7474, 0.5574, 0.8327], ["O", 0.4562, 0.6624, 0.9128], ["O", 0.6519, 0.3202, 0.787], ["Zr", 0.6849, 0.6801, 0.6989], ["O", 0.6766, 0.9562, 0.7762], ["O", 0.8194, 0.6721, 0.6682], ["O", 0.208, 0.3939, 0.7806], ["O", 0.1792, 0.8493, 0.9614], ["O", 0.4986, 0.6807, 0.7144], ["O", 0.8664, 0.8737, 0.9125], ["Zr", 0.8931, 0.7881, 0.8314], ["Zr", 0.1379, 0.6966, 0.702], ["O", 0.3439, 0.8594, 0.7182], ["O", 0.5875, 0.6606, 0.7799], ["Zr", 0.4283, 0.1553, 0.8054], ["O", 0.1468, 0.4427, 0.9101], ["Al", 0.1438, 0.5092, 0.7686], ["Zr", 0.7183, 0.996, 0.8229], ["O", 0.351, 0.1817, 0.6677], ["O", 0.4832, 0.5456, 0.8491], ["O", 0.4381, 0.3778, 0.7909], ["O", 0.2799, 0.6939, 0.8698], ["Al", 0.8806, 0.9993, 0.8818], ["O", 0.0227, 0.664, 0.9115], ["Zr", 0.4787, 0.2866, 0.7026], ["Zr", 0.2479, 0.7631, 0.8289], ["O", 0.3486, 0.9698, 0.8288], ["O", 0.7927, 0.2008, 0.8034], ["O", 0.3796, 0.329, 0.9008], ["Zr", 0.3992, 0.0583, 0.9307], ["O", 0.9961, 0.4688, 0.9598], ["O", 0.4948, 0.7825, 0.8263], ["Zr", 0.6374, 0.4938, 0.7716], ["O", 0.2045, 0.0049, 0.908], ["O", 0.855, 0.1425, 0.8623], ["Zr", 0.2268, 0.2292, 0.7589], ["O", 0.7374, 0.8539, 0.8576], ["O", 0.6987, 0.5117, 0.9015], ["Zr", 0.8459, 0.4102, 0.8218], ["O", 0.9762, 0.1445, 0.9131], ["Al", 0.5201, 0.8421, 0.9401], ["O", 0.1826, 0.5444, 0.7278], ["Zr", 0.3117, 0.5008, 0.6992], ["O", 0.6709, 0.8508, 0.9635], ["Zr", 0.2102, 0.6625, 0.9151], ["O", 0.6733, 0.9555, 0.9124], ["Zr", 0.69, 0.1473, 0.7593], ["O", 0.151, 0.2838, 0.8606], ["O", 0.1542, 0.8256, 0.6682], ["Zr", 0.8908, 0.0708, 0.7064], ["O", 0.9777, 0.9777, 0.9633], ["O", 0.6931, 0.3039, 0.8546], ["Al", 0.6979, 0.1687, 0.8821], ["O", 0.4899, 0.4927, 0.9629], ["O", 0.8847, 0.2599, 0.7313], ["Zr", 0.579, 0.4266, 0.8647], ["O", 0.6384, 0.2562, 0.7242], ["O", 0.5075, 0.007, 0.6662], ["O", 0.8433, 0.1935, 0.6704], ["O", 0.854, 0.9086, 0.8022], ["O", 0.3341, 0.1288, 0.7314], ["Zr", 0.8144, 0.4667, 0.9293], ["Al", 0.9729, 0.6523, 0.7593], ["Zr", 0.2209, 0.1583, 0.8721], ["O", 0.6781, 0.0132, 0.7202], ["O", 0.6318, 0.5011, 0.7255], ["O", 0.0053, 0.5122, 0.6693], ["O", 0.8669, 0.3188, 0.9066], ["O", 0.8383, 0.6763, 0.776], ["O", 0.9842, 0.5127, 0.7798], ["O", 0.1663, 0.3374, 0.9611], ["Al", 0.831, 0.9915, 0.9395], ["O", 0.1751, 0.3545, 0.6688], ["Al", 0.9978, 0.3029, 0.937], ["O", 0.9309, 0.5687, 0.7218], ["Al", 0.0156, 0.3195, 0.8745], ["O", 0.9788, 0.0175, 0.6705], ["O", 0.498, 0.5039, 0.6699], ["Zr", 0.3518, 0.4544, 0.9293], ["O", 0.5055, 0.9867, 0.9635], ["O", 0.8631, 0.6604, 0.9605], ["O", 0.323, 0.6767, 0.6693], ["O", 0.2703, 0.6478, 0.7936], ["Al", 0.744, 0.8341, 0.7685], ["Zr", 0.8319, 0.3611, 0.6998], ["O", 0.8561, 0.1577, 0.9624], ["O", 0.0495, 0.7416, 0.8258], ["Zr", 0.5129, 0.8706, 0.6964], ["Zr", 0.0194, 0.8442, 0.9308], ["O", 0.0426, 0.1293, 0.7373], ["O", 0.6645, 0.835, 0.6682], ["O", 0.0048, 0.4412, 0.8478], ["O", 0.7998, 0.8489, 0.7289], ["O", 0.1314, 0.8052, 0.7475], ["O", 0.3435, 0.6792, 0.9609], ["O", 0.2355, 0.0882, 0.7882], ["O", 0.3508, 0.3679, 0.7239], ["O", 0.0167, 0.9734, 0.8597], ["Zr", 0.4108, 0.5642, 0.8076], ["Zr", 0.5236, 0.7965, 0.8736], ["O", 0.3894, 0.863, 0.9148], ["O", 0.5893, 0.0043, 0.8589], ["O", 0.6823, 0.3452, 0.9627], ["O", 0.5663, 0.179, 0.9063], ["O", 0.3542, 0.1665, 0.963], ["Al", 0.3094, 0.9629, 0.7458], ["O", 0.4038, 0.2348, 0.8471], ["O", 0.4661, 0.0382, 0.7703], ["O", 0.6652, 0.3426, 0.6688]]}, "structure_after_r2scan": {"lattice_angstrom": [[9.228, 5.328, 0.0], [-9.228, 5.328, 0.0], [0.0, 0.0, 43.453]], "sites_fractional": [["Si", 0.9966, 0.4997, 0.6309], ["Si", 0.1604, 0.8321, 0.6313], ["Si", 0.9927, 0.0015, 0.633], ["Si", 0.1627, 0.3332, 0.6306], ["Si", 0.326, 0.6661, 0.6305], ["Si", 0.329, 0.1658, 0.6296], ["Si", 0.4947, 0.4988, 0.6305], ["Si", 0.6635, 0.8342, 0.6306], ["Si", 0.496, 0.0008, 0.6301], ["Si", 0.6609, 0.3323, 0.6306], ["Si", 0.8289, 0.6672, 0.6311], ["Si", 0.83, 0.1687, 0.6315], ["C", 0.1616, 0.6662, 0.6162], ["C", 0.3282, 0.9982, 0.6163], ["C", 0.1612, 0.1654, 0.6169], ["C", 0.3297, 0.5009, 0.6164], ["C", 0.4955, 0.832, 0.6166], ["C", 0.4968, 0.3341, 0.6159], ["C", 0.6622, 0.6666, 0.6165], ["C", 0.8285, 0.0014, 0.6168], ["C", 0.6639, 0.1677, 0.6164], ["C", 0.8297, 0.4998, 0.617], ["C", 0.9956, 0.8354, 0.6174], ["C", 0.9963, 0.3334, 0.6165], ["Si", 0.1657, 0.6664, 0.5728], ["Si", 0.3321, 0.9992, 0.5729], ["Si", 0.1651, 0.1659, 0.5732], ["Si", 0.3329, 0.5003, 0.5728], ["Si", 0.4992, 0.8327, 0.5729], ["Si", 0.4998, 0.3337, 0.5726], ["Si", 0.6658, 0.6666, 0.5729], ["Si", 0.8326, 0.0004, 0.5732], ["Si", 0.6665, 0.1669, 0.5729], ["Si", 0.8328, 0.4999, 0.5731], ["Si", 0.9993, 0.8342, 0.5735], ["Si", 0.9992, 0.3331, 0.573], ["C", 0.1667, 0.5, 0.5584], ["C", 0.3333, 0.8333, 0.5584], ["C", 0.1667, 1.0, 0.5584], ["C", 0.3333, 0.3333, 0.5584], ["C", 0.5, 0.6667, 0.5584], ["C", 0.5, 0.1667, 0.5584], ["C", 0.6667, 0.5, 0.5584], ["C", 0.8333, 0.8333, 0.5584], ["C", 0.6667, 1.0, 0.5584], ["C", 0.8333, 0.3333, 0.5584], ["C", 0.0, 0.6667, 0.5584], ["C", 0.0, 0.1667, 0.5584], ["Si", 0.1667, 0.5, 0.5148], ["Si", 0.3333, 0.8333, 0.5148], ["Si", 0.1667, 1.0, 0.5148], ["Si", 0.3333, 0.3333, 0.5148], ["Si", 0.5, 0.6667, 0.5148], ["Si", 0.5, 0.1667, 0.5148], ["Si", 0.6667, 0.5, 0.5148], ["Si", 0.8333, 0.8333, 0.5148], ["Si", 0.6667, 1.0, 0.5148], ["Si", 0.8333, 0.3333, 0.5148], ["Si", 0.0, 0.6667, 0.5148], ["Si", 0.0, 0.1667, 0.5148], ["C", 0.1667, 0.6667, 0.5003], ["C", 0.3333, 0.0, 0.5003], ["C", 0.1667, 0.1667, 0.5003], ["C", 0.3333, 0.5, 0.5003], ["C", 0.5, 0.8333, 0.5003], ["C", 0.5, 0.3333, 0.5003], ["C", 0.6667, 0.6667, 0.5003], ["C", 0.8333, 0.0, 0.5003], ["C", 0.6667, 0.1667, 0.5003], ["C", 0.8333, 0.5, 0.5003], ["C", 0.0, 0.8333, 0.5003], ["C", 0.0, 0.3333, 0.5003], ["Si", 0.1667, 0.6667, 0.4568], ["Si", 0.3333, 0.0, 0.4568], ["Si", 0.1667, 0.1667, 0.4568], ["Si", 0.3333, 0.5, 0.4568], ["Si", 0.5, 0.8333, 0.4568], ["Si", 0.5, 0.3333, 0.4568], ["Si", 0.6667, 0.6667, 0.4568], ["Si", 0.8333, 0.0, 0.4568], ["Si", 0.6667, 0.1667, 0.4568], ["Si", 0.8333, 0.5, 0.4568], ["Si", 0.0, 0.8333, 0.4568], ["Si", 0.0, 0.3333, 0.4568], ["C", 1.0, 0.5, 0.4425], ["C", 0.1667, 0.8333, 0.4425], ["C", 0.0, 0.0, 0.4425], ["C", 0.1667, 0.3333, 0.4425], ["C", 0.3333, 0.6667, 0.4425], ["C", 0.3333, 0.1667, 0.4425], ["C", 0.5, 0.5, 0.4425], ["C", 0.6667, 0.8333, 0.4425], ["C", 0.5, 1.0, 0.4425], ["C", 0.6667, 0.3333, 0.4425], ["C", 0.8333, 0.6667, 0.4425], ["C", 0.8333, 0.1667, 0.4425], ["Si", 1.0, 0.5, 0.3989], ["Si", 0.1667, 0.8333, 0.3989], ["Si", 0.0, 0.0, 0.3989], ["Si", 0.1667, 0.3333, 0.3989], ["Si", 0.3333, 0.6667, 0.3989], ["Si", 0.3333, 0.1667, 0.3989], ["Si", 0.5, 0.5, 0.3989], ["Si", 0.6667, 0.8333, 0.3989], ["Si", 0.5, 1.0, 0.3989], ["Si", 0.6667, 0.3333, 0.3989], ["Si", 0.8333, 0.6667, 0.3989], ["Si", 0.8333, 0.1667, 0.3989], ["C", 0.1667, 0.6667, 0.3844], ["C", 0.3333, 0.0, 0.3844], ["C", 0.1667, 0.1667, 0.3844], ["C", 0.3333, 0.5, 0.3844], ["C", 0.5, 0.8333, 0.3844], ["C", 0.5, 0.3333, 0.3844], ["C", 0.6667, 0.6667, 0.3844], ["C", 0.8333, 0.0, 0.3844], ["C", 0.6667, 0.1667, 0.3844], ["C", 0.8333, 0.5, 0.3844], ["C", 0.0, 0.8333, 0.3844], ["C", 0.0, 0.3333, 0.3844], ["H", 0.1667, 0.6667, 0.3597], ["H", 0.3333, 0.0, 0.3597], ["H", 0.1667, 0.1667, 0.3597], ["H", 0.3333, 0.5, 0.3597], ["H", 0.5, 0.8333, 0.3597], ["H", 0.5, 0.3333, 0.3597], ["H", 0.6667, 0.6667, 0.3597], ["H", 0.8333, 0.0, 0.3597], ["H", 0.6667, 0.1667, 0.3597], ["H", 0.8333, 0.5, 0.3597], ["H", 0.0, 0.8333, 0.3597], ["H", 0.0, 0.3333, 0.3597], ["Si", 0.0037, 0.4959, 0.9985], ["Si", 0.1724, 0.8339, 0.9989], ["Si", 0.0014, 0.9973, 0.0013], ["Si", 0.1713, 0.333, 0.9995], ["Si", 0.3374, 0.6676, 0.9992], ["Si", 0.3397, 0.1663, 0.0], ["Si", 0.5024, 0.4988, 0.0], ["Si", 0.6705, 0.8359, 0.0007], ["Si", 0.5045, 0.9994, 0.0006], ["Si", 0.6713, 0.3334, 0.9999], ["Si", 0.8394, 0.6638, 0.9989], ["Si", 0.8401, 0.1669, 0.0005], ["C", 0.169, 0.6653, 0.0129], ["C", 0.3372, 0.9987, 0.0145], ["C", 0.1704, 0.1659, 0.0136], ["C", 0.336, 0.5005, 0.0141], ["C", 0.5026, 0.8321, 0.0147], ["C", 0.5045, 0.3338, 0.0145], ["C", 0.6719, 0.6674, 0.0128], ["C", 0.8364, 0.9999, 0.0154], ["C", 0.6715, 0.1663, 0.0139], ["C", 0.8386, 0.4989, 0.0141], ["C", 0.0045, 0.8317, 0.014], ["C", 0.0048, 0.333, 0.0144], ["Si", 0.1667, 0.6662, 0.0573], ["Si", 0.3337, 0.9995, 0.0578], ["Si", 0.1674, 0.1667, 0.0576], ["Si", 0.3334, 0.5001, 0.0577], ["Si", 0.5, 0.8327, 0.058], ["Si", 0.5008, 0.3334, 0.0578], ["Si", 0.6678, 0.6667, 0.0573], ["Si", 0.8336, 0.0, 0.0584], ["Si", 0.6675, 0.1666, 0.0577], ["Si", 0.8345, 0.4999, 0.0576], ["Si", 0.0008, 0.8327, 0.0577], ["Si", 0.0007, 0.3335, 0.0578], ["C", 0.1667, 0.5, 0.0723], ["C", 0.3333, 0.8333, 0.0723], ["C", 0.1667, 1.0, 0.0723], ["C", 0.3333, 0.3333, 0.0723], ["C", 0.5, 0.6667, 0.0723], ["C", 0.5, 0.1667, 0.0723], ["C", 0.6667, 0.5, 0.0723], ["C", 0.8333, 0.8333, 0.0723], ["C", 0.6667, 1.0, 0.0723], ["C", 0.8333, 0.3333, 0.0723], ["C", 0.0, 0.6667, 0.0723], ["C", 0.0, 0.1667, 0.0723], ["Si", 0.1667, 0.5, 0.1159], ["Si", 0.3333, 0.8333, 0.1159], ["Si", 0.1667, 1.0, 0.1159], ["Si", 0.3333, 0.3333, 0.1159], ["Si", 0.5, 0.6667, 0.1159], ["Si", 0.5, 0.1667, 0.1159], ["Si", 0.6667, 0.5, 0.1159], ["Si", 0.8333, 0.8333, 0.1159], ["Si", 0.6667, 1.0, 0.1159], ["Si", 0.8333, 0.3333, 0.1159], ["Si", 0.0, 0.6667, 0.1159], ["Si", 0.0, 0.1667, 0.1159], ["C", 0.1667, 0.6667, 0.1304], ["C", 0.3333, 0.0, 0.1304], ["C", 0.1667, 0.1667, 0.1304], ["C", 0.3333, 0.5, 0.1304], ["C", 0.5, 0.8333, 0.1304], ["C", 0.5, 0.3333, 0.1304], ["C", 0.6667, 0.6667, 0.1304], ["C", 0.8333, 0.0, 0.1304], ["C", 0.6667, 0.1667, 0.1304], ["C", 0.8333, 0.5, 0.1304], ["C", 0.0, 0.8333, 0.1304], ["C", 0.0, 0.3333, 0.1304], ["Si", 0.1667, 0.6667, 0.1738], ["Si", 0.3333, 0.0, 0.1738], ["Si", 0.1667, 0.1667, 0.1738], ["Si", 0.3333, 0.5, 0.1738], ["Si", 0.5, 0.8333, 0.1738], ["Si", 0.5, 0.3333, 0.1738], ["Si", 0.6667, 0.6667, 0.1738], ["Si", 0.8333, 0.0, 0.1738], ["Si", 0.6667, 0.1667, 0.1738], ["Si", 0.8333, 0.5, 0.1738], ["Si", 0.0, 0.8333, 0.1738], ["Si", 0.0, 0.3333, 0.1738], ["C", 1.0, 0.5, 0.1882], ["C", 0.1667, 0.8333, 0.1882], ["C", 0.0, 0.0, 0.1882], ["C", 0.1667, 0.3333, 0.1882], ["C", 0.3333, 0.6667, 0.1882], ["C", 0.3333, 0.1667, 0.1882], ["C", 0.5, 0.5, 0.1882], ["C", 0.6667, 0.8333, 0.1882], ["C", 0.5, 1.0, 0.1882], ["C", 0.6667, 0.3333, 0.1882], ["C", 0.8333, 0.6667, 0.1882], ["C", 0.8333, 0.1667, 0.1882], ["Si", 1.0, 0.5, 0.2318], ["Si", 0.1667, 0.8333, 0.2318], ["Si", 0.0, 0.0, 0.2318], ["Si", 0.1667, 0.3333, 0.2318], ["Si", 0.3333, 0.6667, 0.2318], ["Si", 0.3333, 0.1667, 0.2318], ["Si", 0.5, 0.5, 0.2318], ["Si", 0.6667, 0.8333, 0.2318], ["Si", 0.5, 1.0, 0.2318], ["Si", 0.6667, 0.3333, 0.2318], ["Si", 0.8333, 0.6667, 0.2318], ["Si", 0.8333, 0.1667, 0.2318], ["C", 0.1667, 0.6667, 0.2463], ["C", 0.3333, 0.0, 0.2463], ["C", 0.1667, 0.1667, 0.2463], ["C", 0.3333, 0.5, 0.2463], ["C", 0.5, 0.8333, 0.2463], ["C", 0.5, 0.3333, 0.2463], ["C", 0.6667, 0.6667, 0.2463], ["C", 0.8333, 0.0, 0.2463], ["C", 0.6667, 0.1667, 0.2463], ["C", 0.8333, 0.5, 0.2463], ["C", 0.0, 0.8333, 0.2463], ["C", 0.0, 0.3333, 0.2463], ["H", 0.1667, 0.6667, 0.2709], ["H", 0.3333, 0.0, 0.2709], ["H", 0.1667, 0.1667, 0.2709], ["H", 0.3333, 0.5, 0.2709], ["H", 0.5, 0.8333, 0.2709], ["H", 0.5, 0.3333, 0.2709], ["H", 0.6667, 0.6667, 0.2709], ["H", 0.8333, 0.0, 0.2709], ["H", 0.6667, 0.1667, 0.2709], ["H", 0.8333, 0.5, 0.2709], ["H", 0.0, 0.8333, 0.2709], ["H", 0.0, 0.3333, 0.2709], ["O", 0.739, 0.5455, 0.8424], ["O", 0.4752, 0.6766, 0.9122], ["O", 0.6417, 0.2913, 0.7918], ["Zr", 0.6729, 0.665, 0.6983], ["O", 0.6394, 0.92, 0.7803], ["O", 0.8151, 0.6652, 0.6685], ["O", 0.1817, 0.3435, 0.7782], ["O", 0.1766, 0.8382, 0.9604], ["O", 0.4853, 0.6664, 0.7143], ["O", 0.8506, 0.8688, 0.9143], ["Zr", 0.8689, 0.7625, 0.8352], ["Zr", 0.1242, 0.6804, 0.7025], ["O", 0.3265, 0.8384, 0.7203], ["O", 0.5568, 0.6062, 0.7795], ["Zr", 0.3907, 0.0864, 0.8087], ["O", 0.1614, 0.4579, 0.9133], ["Al", 0.1231, 0.465, 0.7668], ["Zr", 0.7355, 0.9964, 0.8214], ["O", 0.3383, 0.1717, 0.6666], ["O", 0.4583, 0.4509, 0.8433], ["O", 0.4042, 0.3118, 0.7864], ["O", 0.2471, 0.6888, 0.8755], ["Al", 0.8493, 0.9843, 0.8836], ["O", 0.0075, 0.6616, 0.9123], ["Zr", 0.4662, 0.2662, 0.7012], ["Zr", 0.1929, 0.6759, 0.8303], ["O", 0.3043, 0.8879, 0.8239], ["O", 0.8049, 0.1843, 0.8003], ["O", 0.3642, 0.316, 0.9021], ["Zr", 0.3904, 0.056, 0.9299], ["O", 0.0053, 0.4794, 0.9599], ["O", 0.4158, 0.6742, 0.8358], ["Zr", 0.6027, 0.4338, 0.7672], ["O", 0.1909, 0.9963, 0.9094], ["O", 0.8448, 0.1379, 0.8628], ["Zr", 0.2123, 0.1867, 0.756], ["O", 0.712, 0.8422, 0.8582], ["O", 0.6782, 0.4874, 0.9044], ["Zr", 0.8319, 0.4331, 0.8201], ["O", 0.9822, 0.1436, 0.9132], ["Al", 0.5246, 0.8487, 0.9388], ["O", 0.1668, 0.5193, 0.7269], ["Zr", 0.3022, 0.4839, 0.6989], ["O", 0.6738, 0.8622, 0.9627], ["Zr", 0.1969, 0.6648, 0.9208], ["O", 0.6822, 0.9827, 0.9101], ["Zr", 0.6797, 0.1321, 0.7607], ["O", 0.1387, 0.2891, 0.8598], ["O", 0.1482, 0.8137, 0.6687], ["Zr", 0.8726, 0.049, 0.7056], ["O", 0.9789, 0.98, 0.9637], ["O", 0.6942, 0.289, 0.8538], ["Al", 0.6824, 0.1439, 0.8802], ["O", 0.4911, 0.4945, 0.9628], ["O", 0.8732, 0.2392, 0.7304], ["Zr", 0.5579, 0.3704, 0.8687], ["O", 0.6346, 0.2601, 0.7288], ["O", 0.4987, 0.9976, 0.6673], ["O", 0.8337, 0.1805, 0.67], ["O", 0.82, 0.8567, 0.8013], ["O", 0.323, 0.101, 0.7281], ["Zr", 0.8138, 0.4655, 0.9295], ["Al", 0.9526, 0.6156, 0.7595], ["Zr", 0.1916, 0.1512, 0.8749], ["O", 0.6616, 0.9948, 0.7222], ["O", 0.6136, 0.4828, 0.722], ["O", 0.9946, 0.4987, 0.6693], ["O", 0.8831, 0.3295, 0.9062], ["O", 0.8022, 0.587, 0.781], ["O", 0.9734, 0.4809, 0.7791], ["O", 0.1712, 0.3391, 0.9613], ["Al", 0.8397, 0.0034, 0.9407], ["O", 0.1679, 0.345, 0.6679], ["Al", 0.0085, 0.3091, 0.9364], ["O", 0.9143, 0.5445, 0.7214], ["Al", 0.9971, 0.3202, 0.8716], ["O", 0.9724, 0.0076, 0.6703], ["O", 0.4893, 0.4968, 0.669], ["Zr", 0.3598, 0.4657, 0.9287], ["O", 0.504, 0.9902, 0.9627], ["O", 0.8573, 0.6586, 0.9611], ["O", 0.3158, 0.6653, 0.6694], ["O", 0.248, 0.5957, 0.7929], ["Al", 0.6925, 0.7912, 0.7695], ["Zr", 0.8222, 0.3445, 0.6995], ["O", 0.8636, 0.166, 0.9624], ["O", 0.0076, 0.6936, 0.8247], ["Zr", 0.495, 0.8552, 0.6976], ["Zr", 0.0059, 0.8397, 0.9315], ["O", 0.0225, 0.0955, 0.7359], ["O", 0.6613, 0.833, 0.6693], ["O", 0.0042, 0.451, 0.845], ["O", 0.7719, 0.8167, 0.7319], ["O", 0.1051, 0.7742, 0.7468], ["O", 0.3487, 0.6818, 0.9608], ["O", 0.2171, 0.0238, 0.7817], ["O", 0.3333, 0.3404, 0.7224], ["O", 0.9916, 0.9636, 0.8605], ["Zr", 0.3758, 0.4955, 0.8073], ["Zr", 0.4897, 0.7919, 0.8723], ["O", 0.3908, 0.8653, 0.9145], ["O", 0.5761, 0.9933, 0.8516], ["O", 0.6836, 0.3385, 0.9626], ["O", 0.5525, 0.1731, 0.902], ["O", 0.3522, 0.1625, 0.9629], ["Al", 0.2844, 0.9396, 0.7488], ["O", 0.3584, 0.1659, 0.8501], ["O", 0.4575, 0.0221, 0.7697], ["O", 0.6553, 0.3264, 0.669]]}, "definitions": "The barrier for holes is the channel's valence edge less the insulator's, and that for electrons is the insulator's conduction edge less the channel's. By our own rule, the glass's valence edge passes over one filled level for every 20 anions, which in oxides usually puts it 0.2 to 0.7 eV under the highest, and with nitrogen can put it further. Its conduction edge passes over up to as many empty levels that are spread over fewer than ten atoms.", "run_times": ["r²SCAN and HSE06 on the channel's crystal (8 atoms): 8 s on 16 vCPUs (Intel Xeon).", "melt, quench and vibrations of the glass with PET-MAD, 6 runs (114 atoms): 1,701 to 1,749 s each on 4 vCPUs (AMD EPYC).", "r²SCAN relaxation of the glass in the DFT code, 6 runs (114 atoms): 88 to 669 s each on 16 vCPUs (AMD EPYC).", "levels of the glass in the DFT code, once with HSE06 and twice with dielectric-dependent PBE0, 6 runs (114 atoms): 209 to 320 s each on 16 vCPUs (AMD EPYC).", "melt and quench of the insulator on the channel with PET-MAD, 10 runs (277 atoms): 839 to 2,415 s each on 16 vCPUs (AMD EPYC, Intel Xeon).", "r²SCAN relaxation of the stack in the DFT code, 10 runs (373 atoms): 201 to 491 s each on 16 vCPUs (AMD EPYC, Intel Xeon)."]}